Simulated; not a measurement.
{"formula": "Ca4BiSbO", "space_group": "I4mm", "property": "surface energy and band edges", "of": {"face": "(1 0 1)", "terminations": ["half a plane of CaO, with Ca at 0.79 Å beneath it as cut", "half a plane of CaO, with Ca at 0.70 Å beneath it as cut"]}, "method": {"name": "r²SCAN+rVV10 on a slab, with HSE06 for the band edges that are marked so", "program": "dft", "known_error": "In our tests on ten faces, ionisation energies were on average 0.4 eV off in HSE06 and 0.8 in r²SCAN, and up to 1.1 and 1.7 too low (MgO), and seven faces' affinities 0.3 and 0.4 eV off on average, and up to 0.9 and 1.2; the surface energy is untested."}, "notes": ["The cut leaves half of one plane on each side, and a face that ends in a whole plane can have very different values.", "The slab's two sides differ, so its energy and stress are their means, and any pair of numbers is in the order of the terminations.", "The slab is bare and stoichiometric. A learned potential (PET-OMat) chose its cut and starting positions, from which r²SCAN+rVV10 relaxed it, with its middle held. A reconstruction may have been missed.", "The remaining notes are on the crystal's structure and ground state.", "Without spin–orbit coupling, the gap in r²SCAN+rVV10 of a compound of Pb, Bi or Po can be far wider than the real one, as it is in PbTe and Bi₂Te₃.", "With spin–orbit coupling a gap in r²SCAN+rVV10 is usually too narrow, so it needn't be nearer the real one than the gap without."], "structure": {"cell": {"a": 4.687, "c": 16.396}, "sites": [["Ca", "2a", 0, 0, 0], ["Ca", "2a", 0, 0, 0.3306], ["Ca", "4b", 0, 0.5, 0.1594], ["Bi", "2a", 0, 0, 0.8015], ["Sb", "2a", 0, 0, 0.5223], ["O", "2a", 0, 0, 0.1531]], "relaxed_in": "r²SCAN+rVV10", "starting_structure": "a calculated one from the Alexandria database", "slab": {"atoms": 70, "thickness_A": 22.5, "surface_cell": {"a": 4.69, "b": 17.05, "gamma": 90.0}}}, "values": {"mean_surface_energy_J_per_m2": 0.93, "ionisation_energy_eV": [2.9, 2.86], "electron_affinity_eV": [1.7, 1.65], "ionisation_energy_hse06_eV": [2.98, 2.93], "electron_affinity_hse06_eV": [1.48, 1.43], "mean_tensile_surface_stress_averaged_over_directions_N_per_m": -0.1, "outer_atoms_move_out_from_slab_middle_A": [{"O": -0.27, "Ca": -0.05}, {"O": -0.2, "Ca": -0.03}]}, "ground_state": {"method": "r²SCAN+rVV10", "program": "dft", "energy_above_hull_meV_per_atom": 0, "magnetic_order": "none"}, "notes_on_the_results": {"notes": ["Relaxing forms new Ca–O bonds of 2.24 Å in place of severed ones.", "The cut breaks 7.5 Ca–Bi (3.31 to 3.35 Å), 7.5 Ca–Sb (3.25 to 3.33 Å) and 5.0 Ca–O (2.35 to 2.91 Å) bonds per nm², for the two new faces together.", "The values leave out spin–orbit coupling, which takes the crystal's gap from 1.21 to 0.82 eV, and can move both band edges.", "Another cut of this face gives 0.91 J/m², as the mean of its two sides."]}, "run_times": {"this_property": ["The learned potential PET-OMat, first guess at the structure, which DFT may not use (7 atoms): 10 s on 4 vCPUs (AMD EPYC).", "The learned potential PET-OMat, screening and relaxations of candidate slabs, 4 runs (at most 128 atoms): from 46 s (1 face) to 3.5 min (13 faces) on 16 vCPUs (AMD EPYC), summing to 6.6 min.", "r²SCAN+rVV10 single point, 9 runs: from 10 s (7 atoms, 75 k-points) to 31 s (28 atoms, 4 k-points, cell with vacuum) on 4 vCPUs (AMD EPYC), summing to 3.4 min.", "r²SCAN+rVV10 single point, 12 runs: from 13 s (21 atoms, 15 k-points, cell with vacuum) to 4.8 min (70 atoms, 48 k-points, cell with vacuum) on 16 vCPUs (AMD EPYC), summing to 13 min.", "r²SCAN+rVV10 relaxation in a fixed cell, 7 runs (cell with vacuum): from 16 s (21 atoms, 8 k-points, 5 steps) to 2.3 min (70 atoms, 10 k-points, 8 steps) on 16 vCPUs, summing to 6.7 min.", "r²SCAN+rVV10 single point with band energies, 3 runs (cell with vacuum): from 84 s (42 atoms, 12 k-points, bands at 20 k-points) to 3.8 min (70 atoms, 12 k-points, bands at 18 k-points) on 16 vCPUs (AMD EPYC), summing to 6.7 min.", "r²SCAN+rVV10 single point with band energies, 2 runs (7 atoms, bands at 1 k-point): 8 s (75 k-points) and 10 s (147 k-points) on 4 vCPUs (AMD EPYC).", "HSE06 single point with band energies (7 atoms, 147 k-points, bands at 3 k-points): 30 s on 16 vCPUs (AMD EPYC).", "HSE06 single point, 3 runs (cell with vacuum): from 34 s (28 atoms, 4 k-points) to 2.1 min (42 atoms, 4 k-points) on 16 vCPUs (AMD EPYC), summing to 3.3 min.", "Together these used 10 vCPU-hours.", "These runs were for 5 cuts of its faces together."]}}